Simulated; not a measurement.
{"formula": "Zn3BeO4", "space_group": "Pmn2_1", "property": "point defect", "of": {"defect": "interstitial Be"}, "method": {"name": "r²SCAN supercell at one k-point, searched from several starting structures in PBEsol, relaxed in VASP, given its energies by single points in our DFT code, corrected for its size, and set against HSE06's band edges", "program": "VASP 6.6.1 for the supercells' structures, with our DFT code for their energies, our DFT code for the band edges and the permittivity, and pydefect 0.10.1 for the correction", "known_error": "This sort of defect wasn't checked systematically, but donors' levels deeper than 0.1 eV were 0.4 eV from measured ones on average, and anion vacancies' 0.6 eV; formation energies were 0.5 eV off for Schottky and Frenkel pairs, nearly all in halides, and a like calculation of neutral oxygen vacancies was 0.8 eV off. All those tests but the oxygen vacancies' had VASP's energies for the supercells, and not our DFT code's. The cells weren't relaxed again in our DFT code, which would usually change the energies only slightly."}, "notes": ["Charges from +2 to 0 were calculated, in a supercell of 64 atoms whose images lie 9.6 Å apart. There, at one mean-value k-point, away from Γ, VASP relaxed six defect structures with PBEsol, and then, with r²SCAN, the best at each charge that the defect held. A relaxation stops, often at its first step in the second functional, once it is predicted to gain under 4 meV more in the first or 8 meV in the second, and that gain is counted. One that runs out of steps may have up to 50 meV left. The size correction (after Kumagai and Oba) uses a static permittivity of 8.3 to 9.0 by axis.", "Only its likeliest places were calculated, so a lower one may have been missed. Only the nearest neighbours are listed, so longer bonds may be left out. HSE06 often makes so wide a gap too narrow, by a few tenths of an eV or, in the widest, by over 2 eV, so levels may lie further from one edge or both than is given, and one just inside the true gap may be missed. The edges' error also passes into the formation energies of charged states, and of those with a shallow or localised carrier.", "The remaining notes are on the crystal's structure and ground state.", "The gap of an oxide of Zn, Cd, In or tetravalent Sn in r²SCAN is often half the real one."], "caution": "Some of these results are doubtful; see the notes after them.", "values": {"host_band_gap_eV": 3.48, "stable_charges": [2, 1, 0], "further_charges_may_be_stable": true, "transition_levels": [{"charges": "+2/+1", "above_valence_band_eV": 3.26, "below_conduction_band_eV": 0.22, "kind": "shallow donor"}, {"charges": "+1/0", "above_valence_band_eV": 3.43, "below_conduction_band_eV": 0.06, "kind": "shallow donor"}], "formation_energy_with_fermi_level_at_valence_band_top_eV": {"+2": -2.3, "+1": 0.96, "0": 4.39}, "formation_energy_with_fermi_level_in_mid_gap_eV": 1.18, "growth_for_these_energies": {"favours_the_defect": "most", "chemical_potentials_from_elements_at_0_K_eV": {"Be": -2.68}, "in_equilibrium_with": ["the phases into which the crystal would decompose, in its place", "elemental Zn", "solid BeO from the Materials Project", "solid ZnO from the Materials Project"]}, "opposite_growth": {"chemical_potentials_from_elements_at_0_K_eV": {"Be": -4.86}, "in_equilibrium_with": ["the phases into which the crystal would decompose, in its place", "O₂ gas at 1000 K and 1 bar", "solid BeO from the Materials Project"], "adds_to_formation_energy_eV": 2.17}}, "structure": {"cell": {"a": 6.163, "b": 5.35, "c": 5.011}, "sites": [["Zn", "2a", 0, 0.1536, 0], ["Zn", "4b", 0.2476, 0.3283, 0.4979], ["Be", "2a", 0, 0.8273, 0.4966], ["O", "2a", 0, 0.1199, 0.6066], ["O", "2a", 0, 0.8229, 0.1689], ["O", "4b", 0.2231, 0.6817, 0.6047]], "relaxed_in": "r²SCAN", "starting_structure": "a calculated one from the Alexandria database"}, "ground_state": {"method": "r²SCAN", "program": "our DFT code", "energy_above_hull_meV_per_atom": 23, "magnetic_order": "none"}, "notes_on_the_results": {"notes": ["Aligned by the mean electrostatic potential, HSE06's valence-band top lies 0.93 eV below r²SCAN's, and its conduction-band bottom 0.34 eV above r²SCAN's, whose gap is 2.22 eV with the supercell's settings. Unless it is said below, a deep level stays put while those edges move, so its depth changes by that edge's shift.", "The formation energies and levels are from single points in our DFT code with r²SCAN, at the same k-point, on the structures that VASP relaxed: the perfect cell's and the defect's at a charge of +2. The elements' energies are our DFT code's too, as the chemical potentials are. The structures, the spins, the orbitals that decide which states count and the band masses are VASP's. So are r²SCAN's own gap and band edges above.", "The level (+2/+1) is shallow: no deeper state of its electron was found by a search that began in PBEsol, and a hydrogen-like model with a calculated band mass of 0.3 free-electron masses binds it by roughly 0.22 eV. The level (+1/0) is shallow: no deeper state of its electron was found by a search that began in PBEsol, and a hydrogen-like model with a calculated band mass of 0.3 free-electron masses binds it by roughly 0.055 eV.", "At a charge of +2, it has 3 O at 1.56 Å.", "These energies put the crystal 23 meV per atom above its competing phases of other formulas, which is within the functional's error, so it is taken as level with them, which narrows the chemical potentials' range or fixes them. From its element at 0 K, whatever else that would form, it costs 2.68 eV less.", "No run was made at a negative charge, since the search stops where PBEsol shows no level of the defect's own for more electrons, so such a state isn't ruled out.", "O₂ is taken as no richer than at 1000 K and 1 bar, and all else is at 0 K. With the Fermi level less than 1.15 eV above the valence-band top its energy is below zero, so it would form until it had pushed the Fermi level back.", "The remaining notes are on the crystal's structure and ground state.", "Learned potentials relaxed some other structures of this formula and put them higher, and DFT didn't calculate them, so one may still be lower."]}, "run_times": {"this_property": ["Our DFT code, r²SCAN single point (16 atoms, 72 k-points): 12 s on 4 vCPUs (AMD EPYC).", "Our DFT code, HSE06 single point (16 atoms, 64 k-points): 37 s on 16 vCPUs (AMD EPYC).", "Our DFT code, r²SCAN single point with band energies (16 atoms, 108 k-points, bands at 4 k-points): 17 s on 4 vCPUs (AMD EPYC).", "Our DFT code, r²SCAN DFPT Γ-point phonons, permittivity and Born charges with their ground state (16 atoms, 96 k-points, further k-points of its own for the field's response): 62 s on 16 vCPUs (AMD EPYC).", "pydefect, finite-size charge corrections, 5 runs: 2 to 3 s each on 4 vCPUs (AMD EPYC), summing to 13 s.", "Our DFT code, r²SCAN single point, 2 runs (1 k-point): 16 s (65 atoms, charged cell) and 39 s (64 atoms) on 4 vCPUs (Intel Xeon).", "Its runs, timed or not, include those on the perfect crystal, and any on an element, but not those behind its hull of competing phases."]}}